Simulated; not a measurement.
{"formula": "C11H16BNO4", "space_group": "P2_1", "property": "refractive index and optical absorption", "method": {"name": "r²SCAN+rVV10 by independent particles, moved to HSE06's gap, without excitons, local fields, phonons or spin–orbit coupling", "program": "dft", "known_error": "In our tests on three crystals of molecules or rare-gas atoms the refractive index was 6 to 9% too high, partly because their relaxed cells are denser than the measured ones."}, "notes": ["Local fields, which are strong in a molecule or a molecular ion, would lower the index most along its bonds, and can halve the birefringence, though they hardly changed a carbonate's.", "The onsets rest on HSE06's gap, which is too narrow in such crystals, and leave out excitons, which lower a real edge and so take back much of that error, or reverse it. In our two tests, that gap lay 0.3 and 0.4 eV above the measured edge of absorption.", "Coordinates of k are in the reciprocal axes of the conventional cell.", "The remaining notes are on the crystal's structure and ground state.", "In a crystal of molecules, the gap in r²SCAN+rVV10 was typically 35 to 45% narrower than by G₀W₀ in our tests."], "structure": {"cell": {"a": 5.606, "b": 8.918, "c": 11.498, "beta": 92.51}, "sites": [["C", "2a", 0.0022, 0, 0.0548], ["C", "2a", 0.0483, 0.9472, 0.6588], ["C", "2a", 0.0553, 0.8505, 0.563], ["C", "2a", 0.0921, 0.8654, 0.1263], ["C", "2a", 0.129, 0.3478, 0.5221], ["C", "2a", 0.1143, 0.0784, 0.2534], ["C", "2a", 0.1511, 0.5407, 0.3333], ["C", "2a", 0.2369, 0.4773, 0.0104], ["C", "2a", 0.2498, 0.937, 0.2225], ["C", "2a", 0.3246, 0.4424, 0.5123], ["C", "2a", 0.3362, 0.5388, 0.4176], ["H", "2a", 0.058, 0.3053, 0.8377], ["H", "2a", -0.0242, 0.0555, 0.3146], ["H", "2a", 0.0802, 0.2214, 0.1076], ["H", "2a", 0.1323, 0.0311, 0.9911], ["H", "2a", 0.1206, 0.2716, 0.5955], ["H", "2a", 0.1799, 0.6614, 0.8484], ["H", "2a", 0.1621, 0.6144, 0.2587], ["H", "2a", 0.2069, 0.7758, 0.5555], ["H", "2a", 0.1905, 0.7875, 0.0733], ["H", "2a", 0.2263, 0.1696, 0.2872], ["H", "2a", 0.2761, 0.8635, 0.2977], ["H", "2a", 0.4165, 0.0785, 0.8779], ["H", "2a", 0.4241, 0.9659, 0.1898], ["H", "2a", 0.4688, 0.4411, 0.5781], ["H", "2a", 0.49, 0.6114, 0.4096], ["H", "2a", 0.5081, 0.8355, 0.8407], ["B", "2a", 0.2539, 0.9508, 0.7558], ["O", "2a", 0.2515, 0.3628, 0.075], ["O", "2a", 0.2998, 0.0839, 0.8112], ["O", "2a", 0.3723, 0.8203, 0.7832], ["O", "2a", 0.3982, 0.572, -0.0019], ["N", "2a", -0.0068, 0.1272, 0.14]], "relaxed_in": "r²SCAN+rVV10", "starting_structure": "a measured one from the Crystallography Open Database"}, "values": {"refractive_index_at_long_wavelengths": 1.66, "electronic_permittivity": 2.75, "refractive_index_at_589_nm": 1.69, "refractive_index_at_589_nm_by_polarisation": {"at 41° from c": 1.62, "along b": 1.66, "at 43° from a": 1.77}, "birefringence_at_long_wavelengths": 0.133, "birefringence_at_589_nm": 0.147, "abbe_number": 33, "onset_of_direct_absorption_at_1_per_μm_eV": 5.36, "onset_above_band_gap_eV": 0.2, "onset_of_direct_absorption_at_10_per_μm_eV": 5.4, "direct_absorption_at_589_nm_per_μm": 0, "efficiency_of_an_ideal_solar_cell_0.5_μm_thick_by_direct_absorption_percent": 0.0}, "ground_state": {"method": "r²SCAN+rVV10", "program": "dft", "energy_above_hull_meV_per_atom": 142, "magnetic_order": "none"}, "notes_on_the_results": {"notes": ["Every transition is moved up by 0.76 eV, which makes the least direct gap 5.36 eV, as in HSE06. The band gap in HSE06 is 5.16 eV, and without phonons nothing is absorbed between the two.", "The transition across r²SCAN+rVV10's least direct gap, at the zone-boundary point k = (0, 0, 0.5), is allowed: its Kane energy 2|p|²/m is 1.40 eV, as a mean over polarisations. That is summed over the 2 transitions within about 0.03 eV of the lowest.", "Some polarisation reaches 1 per μm at 5.36 eV, and at 5.44 eV all of them do, a spread of 0.08 eV. The first polarisation lies at 17° from a and the last at 19° from c, 86° apart.", "Up to 12 eV, the mean ε₂, smoothed by 0.1 eV, has peaks of 4.5 at 5.6 eV, 3.3 at 6.1 eV and 1.4 at 7.5 eV.", "The remaining notes are on the crystal's structure and ground state.", "Its volume ends 7% smaller than in the measured structure from which it began. The calculation leaves out thermal and zero-point expansion."]}, "run_times": {"this_property": ["HSE06 single point with band energies (66 atoms, 18 k-points, bands at 7 k-points): 82 s on 32 vCPUs (Intel Xeon).", "r²SCAN+rVV10 single point with independent-particle optics (66 atoms, 36 k-points, 18-point k-mesh for the optics, 240 bands, k·p interpolation between the k-points): 71 s on 16 vCPUs (Intel Xeon).", "r²SCAN+rVV10 single point with independent-particle optics (66 atoms, 36 k-points, 1 k-point for the optics, 102 empty bands): 59 s on 16 vCPUs (Intel Xeon).", "Together these used 78 vCPU-minutes."]}}